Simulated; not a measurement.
{"material": "Ruddlesden–Popper Ba₃Hf₂O₇, as a (001) film at −2% biaxial strain", "wanted": "its permittivity, soft modes and gap, as a capacitor's dielectric", "series": ["Ruddlesden–Popper A₃Hf₂O₇, as a (001) film at −2% biaxial strain: A changes", "Ruddlesden–Popper Ba₃M₂O₇, as a (001) film at −2% biaxial strain: M changes", "Ruddlesden–Popper Baₙ₊₁HfₙO₃ₙ₊₁, as a (001) film at −2% biaxial strain: n changes", "Ruddlesden–Popper Ba₃Hf₂O₇, as a (001) film under biaxial strain: the strain changes"], "method": "Plane-wave PAW DFT in VASP 6.6.1 (a patched build, r10), at 0 K and without spin, in a neutral periodic cell, Ba₆Hf₄O₁₄. It has a cutoff of 600 eV, mostly the GW potentials, a correction for Pulay stress, and 16 k-points, moved a quarter of a step off Γ. The learned potential PET-MAD searched for distortions from 33 shaken starts, and PBEsol relaxed its lowest minimum. Each functional relaxed the atoms and the lattice itself, and went on downhill wherever a vibration at Γ was unstable, alone or with a strain, whose stiffness was taken from the learned potential. So only distortions with this cell's period were tried. The film is a bulk cell with no surfaces, which can stretch and shear out of its plane. Its strain is counted from the stress-free cell's lattice in the same functional, made tetragonal at its own volume, and is positive in tension. Force constants are by central differences: along all 69 directions in PBEsol, and along the soft and polar ones (14 in r²SCAN+rVV10 and 16 in the LDA) in the others, with PBEsol's between the rest. Optical permittivities and Born charges are by perturbation theory, which VASP doesn't have for meta-GGAs. So each permittivity that is labelled r²SCAN+rVV10 has that functional's structure and forces, but PBEsol's optical part and Born charges on that structure. For fields of 1 MV/cm, the atoms are relaxed at fixed strain under the field's forces on their zero-field Born charges, with the symmetry that the field leaves. Gaps are on a finer mesh through Γ. A hybrid's is for the r²SCAN+rVV10 structure, as PBEsol's gap there plus the hybrid's change from it on a coarse mesh. The dielectric-dependent hybrid is PBE0 with its share of exact exchange set to 1 over PBEsol's mean optical permittivity there.", "definitions": "Permittivities are relative and at fixed strain, for one domain with classical ions at 0 K, and have no part from moving walls, hopping defects or carriers. a, b and c are the conventional axes of the ideal Ruddlesden–Popper structure, as this cell deforms them. Where it shears them, values along a, b and c are along the three perpendicular directions that lie nearest to them. A mean is a third of the trace. A numerical range is for every force constant being 0.1 eV/Å² stiffer or softer, and a permittivity is given as over a value where a direction that carries a dipole is too flat to resolve. The permittivity between two fields is the change in electric displacement over the change in field, each applied to the relaxed cell. An axis's soft mode is the lowest transverse vibration that gives at least a tenth of the ions' permittivity along it, or else the one that gives most. Where several give about a tenth, a slight change in the forces can change which that is. Even with no strain, a film's plane can split equal vibrations, and so their share. A negative frequency is an imaginary one. A polar distortion is one that allows a polarisation which the ions on their ideal sites wouldn't, and may be only a dopant's off-centring. Shifts are from the nearest ideal sites, less the anions' mean shift. Their polarisation has no part from the electrons, and includes that of the atoms that move around a dopant or vacancy, which isn't ferroelectricity. Space groups hold within 0.012 Å, and coordinations are Hoppe's effective ones. A cell's framework is the bonds of the cations on Hf's sites, up to 1.3 times each one's mean length. The cell counts as its phase while it keeps most of the ideal framework's bonds, gains few others, and keeps roughly its shape, so it may be tilted, distorted, or rebuilt around a dopant.", "known_errors": ["Against measurements, where the first method is judged by marks that were set beforehand. In these checks alone, a cell with any polar distortion counts as having a 1/ε of 0, since none of the measured crystals is ferroelectric.", "1/ε of zirconates, hafnates, scandates and like perovskites at room temperature, in r²SCAN+rVV10, PBEsol and the LDA: 22 values are off by a mean 10%, 13% and 11%, or with signs −2.5%, −8% and −2.3% (mark 20%). That passes.", "1/ε between undoped oxides or their axes, in r²SCAN+rVV10, PBEsol and the LDA: 20 changes are off by 23%, 24% and 26% of their mean size (mark 50%); the sign is right in 20, 20 and 20 of 20 (mark 80%). That passes. Scored again afterwards, with each polar cell's own permittivity: 20 changes are off by 24%, 26% and 26% of their mean size; the sign is right in 20, 19 and 20 of 20.", "Anatase's soft mode under strain, with no measurement on strained rutile, in r²SCAN+rVV10, PBEsol and the LDA: 3 changes are off by 113%, 121% and 62% of their mean size (mark 50%); the sign is right in 3, 3 and 3 of 3 (mark 100%). That misses.", "The permittivity in a field has no check against measurements for such oxides.", "Undoped oxides' soft modes at room temperature, in r²SCAN+rVV10, PBEsol and the LDA: 11 values are off by a mean 17%, 27% and 15%, or with signs −14%, −27% and −9% (mark 15%). That misses.", "Lattice constants from rutile to RuO₂, IrO₂ and SnO₂, in r²SCAN+rVV10, PBEsol and the LDA: 6 changes are off by 10%, 17% and 16% of their mean size (mark 20%); the sign is right in 6, 6 and 6 of 6 (mark 100%). That passes.", "Undoped oxides' lattice constants at room temperature, in r²SCAN+rVV10, PBEsol and the LDA: 12 values are off by a mean 0.2%, 0.3% and 1.2%, or with signs −0.2%, −0.3% and −1.2% (mark 0.5%). That passes.", "Undoped oxides' optical permittivity, which for the first method is PBEsol's on its structure, in r²SCAN+rVV10, PBEsol and the LDA: 7 values are off by a mean 15%, 16% and 15%, or with signs 15%, 16% and 15% (mark 10%). That misses.", "Undoped oxides' gaps, mostly optical ones, in HSE06, the dielectric-dependent hybrid, r²SCAN+rVV10, PBEsol and the LDA: 18 values are off by a mean 8%, 6%, 29%, 42% and 40%, or with signs −2.6%, 3.0%, −29%, −42% and −40% (mark 10%); 11 changes are off by 38%, 20%, 38%, 48% and 43% of their mean size (mark 50%); the sign is right in 10, 11, 10, 9 and 10 of 11 (mark 80%). That passes.", "A ferroelectric cell's permittivity is that of one frozen domain. So a dopant or strain that makes it more polar can lower it here, and yet raise it at room temperature, by bringing the Curie point nearer. No such permittivity has a check against measurements.", "A finer k-mesh moved a soft mode's force constant by up to 0.1 eV/Å² in rutile, anatase and SrTiO₃, which is about 3% of a permittivity of 100, and 30% of one of 1,000. Equivalent axes can differ by as much. Four cases were repeated whole on finer meshes, which moved their gaps by under 1%.", "In the first 63 repeats in Quantum ESPRESSO, with other potentials, PBEsol's 1/ε differed by a median 3%. Soft crystals differed more: KTaO₃'s permittivity was about 330 here and 2,500 there, and BaO's 109 and 75.", "The learned potential slightly favours polar forms. Of the first 135 cells that were searched again from another seed, two ended lower, by 1 and 4 meV per formula unit. "], "doubts": ["Some of these results are doubtful; see the notes after them."], "static_permittivity_normal_to_the_film": {"r²SCAN+rVV10": 24.6, "PBEsol": 25.3, "LDA": 23.9}, "static_permittivity_along_a_b_c": {"r²SCAN+rVV10": [25.3, 25.3, 24.6], "PBEsol": [30.5, 30.5, 25.3], "LDA": [29.6, 29.6, 23.9]}, "mean_static_permittivity": {"r²SCAN+rVV10": 25.1, "PBEsol": 28.8, "LDA": 27.7}, "optical_permittivity_along_a_b_c": {"PBEsol on the r²SCAN+rVV10 structure": [4.56, 4.56, 4.56], "PBEsol": [4.55, 4.55, 4.58], "LDA": [4.56, 4.56, 4.6]}, "normal to the film": {"static_permittivity's_numerical_range": {"r²SCAN+rVV10": [24.2, 25.1], "PBEsol": [24.9, 25.8], "LDA": [23.6, 24.3]}, "permittivity_between_fields_of_±1_MV_per_cm": {"r²SCAN+rVV10": 24.4, "PBEsol": 25.4, "LDA": 23.9}, "polarisation_gained_in_each_field_uC_per_cm2": {"r²SCAN+rVV10": [2.07, 2.07], "PBEsol": [2.16, 2.16], "LDA": [2.03, 2.03]}, "energy_stored_in_each_field_J_per_cm3": {"r²SCAN+rVV10": [1.03, 1.03], "PBEsol": [1.08, 1.08], "LDA": [1.01, 1.01]}}, "soft_mode_along_a_b_c_per_cm": {"r²SCAN+rVV10": [123, 123, 135], "PBEsol": [114, 114, 133], "LDA": [120, 120, 141]}, "its_share_of_the_ions'_permittivity": {"r²SCAN+rVV10": [0.13, 0.13, 0.28], "PBEsol": [0.15, 0.15, 0.23], "LDA": [0.14, 0.14, 0.2]}, "the_cell's_lowest_and_highest_optical_vibration_per_cm": {"PBEsol": [61, 851]}, "gap_eV": {"r²SCAN+rVV10": 4.08, "PBEsol": 3.67, "LDA": 3.58, "HSE06": 5.2, "dielectric-dependent hybrid": 5.65}, "dielectric-dependent_hybrid's_share_of_exact_exchange": 0.219, "space_group": {"r²SCAN+rVV10": "Ccce", "PBEsol": "Ccce", "LDA": "Ccce"}, "a_b_c_A": {"r²SCAN+rVV10": [4.077, 4.077, 22.024], "PBEsol": [4.073, 4.073, 21.984], "LDA": [4.041, 4.041, 21.817]}, "angles_deg": {"r²SCAN+rVV10": [90.0, 90.0, 90.0], "PBEsol": [90.0, 90.0, 90.0], "LDA": [90.0, 90.0, 90.0]}, "volume_per_formula_unit_A3": {"r²SCAN+rVV10": 183.07, "PBEsol": 182.37, "LDA": 178.14}, "mean_polar_shift_of_Hf_along_a_b_c_A": {"r²SCAN+rVV10": [0.0, 0.0, 0.0], "PBEsol": [0.0, 0.0, 0.0], "LDA": [0.0, 0.0, 0.0]}, "mean_angle_at_the_anions_that_join_octahedra_deg": {"r²SCAN+rVV10": 177.5, "PBEsol": 171.5, "LDA": 170.3}, "saddles_that_it_left": {"PBEsol": ["I4/mmm, with a vibration of 64i per cm, for a gain of 8.47 meV per formula unit"]}, "as_a_film": {"normal_along_a_b_c": [0.0, 0.0, 1.0], "mean_stress_in_the_plane_GPa": {"r²SCAN+rVV10": -7.1, "PBEsol": -5.8, "LDA": -5.9}, "energy_over_the_stress-free_cell_meV_per_formula_unit": {"r²SCAN+rVV10": 161.5, "PBEsol": 146.2, "LDA": 150.4}}, "what_explains_them_in_r²SCAN+rVV10": {"by_element": {"Ba": {"mean_bond_A": 2.865, "shortest_bond_A": 2.669, "coordination": 9.9, "largest_shift_A": 0.07, "mean_PBEsol_born_charge_along_a_b_c_e": [2.67, 2.67, 2.87]}, "Hf": {"mean_bond_A": 2.06, "shortest_bond_A": 2.039, "coordination": 5.9, "largest_shift_A": 0.02, "mean_PBEsol_born_charge_along_a_b_c_e": [5.89, 5.89, 5.2]}, "O": {"largest_shift_A": 0.05, "mean_PBEsol_born_charge_along_a_b_c_e": [-2.83, -2.83, -2.72]}}, "framework's_bonds": {"ideal": 24, "lost": 0, "new": 0}, "valence_edge": {"over_the_mean_potential_at_the_oxygen_cores_eV": 121.56, "elements'_shares": {"O": 0.98}}, "conduction_edge": {"over_the_mean_potential_at_the_oxygen_cores_eV": 125.64, "elements'_shares": {"Ba": 0.87, "O": 0.13}}}, "changes": {"from": "Ruddlesden–Popper Ba₃Hf₂O₇, as a (001) film at 0% biaxial strain", "1000 over the static permittivity normal to the film": {"r²SCAN+rVV10": -7.4, "PBEsol": -3.5, "LDA": -2.9, "methods_agree_on_the_sign": "yes"}, "1000 over the mean static permittivity": {"r²SCAN+rVV10": 4.2, "PBEsol": 6.4, "LDA": 6.7, "methods_agree_on_the_sign": "yes"}, "the permittivity between fields of ±1 MV/cm normal to the film": {"r²SCAN+rVV10": 3.7, "PBEsol": 2.1, "LDA": 1.5, "methods_agree_on_the_sign": "yes"}, "the gap, in eV": {"r²SCAN+rVV10": -0.08, "PBEsol": 0.12, "LDA": 0.1, "HSE06": 0.01, "dielectric-dependent hybrid": -0.01, "methods_agree_on_the_sign": "no"}}, "r²SCAN+rVV10_structure": {"cell_A": [[4.077, 4.077, 0.0], [4.077, -4.077, 0.0], [-2.039, -2.039, -11.012]], "fractional_positions": {"Ba": "0.1869 0.5000 0.3739; 0.0000 0.5000 0.0000; 0.6869 0.0000 0.3739; 0.3131 0.0000 0.6261; 0.5000 0.0000 0.0000; 0.8131 0.5000 0.6261", "Hf": "0.4035 0.5000 0.8070; 0.0965 0.0000 0.1930; 0.9035 0.0000 0.8070; 0.5965 0.5000 0.1930", "O": "0.1609 0.2435 0.8088; 0.1479 0.7435 0.8088; 0.3081 0.5000 0.6162; 0.3391 0.2565 0.1912; 0.6609 0.2565 0.8088; 0.1919 0.0000 0.3838; 0.8081 0.0000 0.6162; 0.0000 0.0000 0.0000; 0.3521 0.7565 0.1912; 0.6479 0.7565 0.8088; 0.8521 0.7435 0.1912; 0.8391 0.2435 0.1912; 0.6919 0.5000 0.3838; 0.5000 0.5000 0.0000"}}, "notes_on_the_results": {"doubts": ["In r²SCAN+rVV10 a vibration is so flat that the space group, and the directions of any tilts or polarisation, aren't settled."]}, "run_times": ["a search with the learned potential PET-MAD, 2 runs (24 atoms): 77 to 111 s each on 16 vCPUs (AMD EPYC).", "PBEsol relaxation in VASP, 5 runs (24 atoms): 281 to 480 s each on 16 vCPUs (AMD EPYC, Intel Xeon).", "PBEsol forces on displaced atoms in VASP, 7 runs (24 atoms): 721 to 1,169 s each on 16 vCPUs (AMD EPYC, Intel Xeon).", "r²SCAN+rVV10 relaxation in VASP, 4 runs (24 atoms): 827 to 2,388 s each on 16 vCPUs (AMD EPYC, Intel Xeon).", "PBEsol permittivity and Born charges by perturbation theory in VASP, 3 runs (24 atoms): 1,292 to 1,871 s each on 16 vCPUs (AMD EPYC).", "r²SCAN+rVV10 forces on displaced atoms in VASP, 8 runs (24 atoms): 706 to 1,061 s each on 16 vCPUs (AMD EPYC).", "r²SCAN+rVV10 relaxation under constant forces in VASP, 4 runs (24 atoms): 1,307 to 2,515 s each on 16 vCPUs (AMD EPYC).", "r²SCAN+rVV10 levels on a fine mesh in VASP (24 atoms): 292 s on 16 vCPUs (AMD EPYC).", "PBEsol relaxation under constant forces in VASP (24 atoms): 352 s on 16 vCPUs (AMD EPYC).", "PBEsol levels on a fine mesh in VASP, 3 runs (24 atoms): 125 to 253 s each on 16 vCPUs (AMD EPYC, Intel Xeon).", "LDA relaxation in VASP, 2 runs (24 atoms): 219 to 247 s each on 16 vCPUs (Intel Xeon).", "LDA forces on displaced atoms in VASP, 5 runs (24 atoms): 195 to 1,733 s each on 16 vCPUs (AMD EPYC, Intel Xeon).", "LDA permittivity and Born charges by perturbation theory in VASP (24 atoms): 1,283 s on 16 vCPUs (AMD EPYC).", "LDA relaxation under constant forces in VASP (24 atoms): 321 s on 16 vCPUs (AMD EPYC).", "LDA levels on a fine mesh in VASP (24 atoms): 192 s on 16 vCPUs (AMD EPYC).", "HSE06 single point in VASP, 2 runs (24 atoms): 688 to 925 s each on 32 vCPUs (AMD EPYC, Intel Xeon).", "dielectric-dependent hybrid single point in VASP (24 atoms): 1,068 s on 32 vCPUs (AMD EPYC)."]}